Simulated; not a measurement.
{"material": "Au(001) on Sr-ended SrSnO₃(010) (orthorhombic perovskite structure)", "family": "metal films on oxides and halides", "design": {"metal": "Au(001)", "substrate": "SrSnO3(010):Sr"}, "interface": "Au(001) on Sr-ended SrSnO₃(010) (orthorhombic perovskite structure)", "metal_structure": "fcc", "model": "A clean film on a clean face, at 0 K. It is strained to a common cell with at least six of its atoms to a layer, and never to a smaller one or a multiple of that, even where the two lattices match, so it usually meets the face at many different sites. The work of adhesion is the work to part them, or twice the metal's surface energy if that is less. The contact angle follows from it by the Young–Dupré equation.", "method": "r²SCAN+rVV10 with PAW at 450 eV, in the DFT code. The learned potential PET-MAD searched for the face's reconstruction and the film's placing, and DFT relaxed the lowest that it found, with the ceramic's lower half held and the film's outer layers rigid. There is no dipole correction. Each material's crystal and surface energy, and an insulator's band edges, were calculated once beforehand, and aren't among this design's timed runs.", "check_against_measurements": {"summary": "The work of adhesion was compared with published wetting, mostly read at second hand (Harding 1970, Ogino 1973, Li 1992, Gladkikh 2015, and others). Nearly all is of liquid drops, whose works were divided by 0.78, the median ratio of the liquids' measured tensions to the calculated surface energies. On 46 pairs, changes were 0.73 J/m² off, against 0.84 for predicting none, but changes of substrate alone were no better than predicting none, and Fe, Co and Ni on silica came out about 1 J/m² too low. So the least change is supported only for a change of metal. A single contact angle, fitted to all pairs, does better, at 0.60. Pairs that reacted in the laboratory were left out, though some are allowed here, such as Ti on MgO. The angle was not scored, and the height and the barrier are unchecked. Three pairs that were found later, on Y₂O₃ and BaTiO₃, were missed by 0.4 to 0.6 J/m², and leave those figures nearly as they are. Only 16 of the listed crystals were compared, so the rest are unchecked, as are films of Sb, Bi and compounds.", "properties": {"work of adhesion": {"bar": "missed, with an error in a change of 0.73 J/m² where at most 0.45 was allowed, and 73% of signs right where 80% were needed", "least_change_taken_as_resolved": "0.8 J/m²"}}, "failed": {"a work of adhesion's change between two substrates": "an error in a change of 0.68 J/m², against a bar of 0.45 and 0.60 for predicting no change"}}, "known_limit": "The work to part is the strained film's, while the metal's surface energy is the unstrained one. The contact angle, the cap on the work of adhesion and any interface energy therefore mix the two, and may be biased where the strain changes the film's area by over 5%, as it does in this cell. The size of that bias wasn't calculated.", "warnings": ["This face's ending names its highest atoms, or an ionic crystal's highest cation, which needn't make up its whole outer plane."], "work_of_adhesion_J_per_m2": 0.8, "work_to_part_J_per_m2": 0.8, "work_to_part_before_sides_relax_J_per_m2": 0.97, "work_to_part_by_PET_MAD_J_per_m2": 0.41, "given_back_as_sides_relax_J_per_m2": {"film": 0.12, "ceramic": 0.06}, "contact_angle_degrees": 115, "metal_surface_energy_J_per_m2": 1.39, "ceramic_surface_energy_mean_of_both_faces_J_per_m2": 1.5, "first_layer_above_highest_ceramic_atom_angstrom": 2.68, "first_layer_to_nearest_ceramic_atom": {"Au–Sr": {"least_angstrom": 3.11, "mean_angstrom": 3.34, "film_atoms": 17, "film_atoms_near_the_least": 13, "near_means_within_angstrom": 0.35}, "Au–O": {"least_angstrom": 2.2, "mean_angstrom": 3.19, "film_atoms": 17, "film_atoms_near_the_least": 2, "near_means_within_angstrom": 0.35}, "Au–Sn": {"least_angstrom": 4.04, "mean_angstrom": 5.04, "film_atoms": 17, "film_atoms_near_the_least": 2, "near_means_within_angstrom": 0.35}}, "in_the_top_angstrom_of_a_cell_of_the_bare_face": "2 O and 2 Sr", "area_angstrom2": 130.3, "film_principal_strains": [-0.0442, -0.0458], "angle_as_laid_between_film_shortest_in_plane_bond_and_face_shortest_repeat_degrees": 14.0, "k_mesh": [2, 2, 1], "electron_barrier_with_HSE06_edges_eV": 1.71, "ceramic_HSE06_gap_on_its_mesh_eV": 3.64, "barrier_range_over_the_middle_atoms_eV": 0.19, "barrier_definition": "The bulk's HSE06 conduction edge, lined up on the electrostatic potential at the slab's middle atoms, less the slab's r²SCAN+rVV10 Fermi level. The range is the span of those atoms' line-ups. That span is between single sites of a thin, relaxed slab, and isn't the mean's error. In 173 test designs the innermost atoms alone moved the mean by at most about 0.25 eV.", "bulk_HSE06_and_r2SCAN_edges_seconds_on_16_CPUs": 79, "crystals": ["SrSnO₃ is indexed in Pnma, with a = 5.713 Å, b = 8.066 Å, c = 5.703 Å, as DFT relaxed it. It started from the Crystallography Open Database's entry 9014162, which PET-MAD relaxed first."], "structure_relaxed_by_PET_MAD": {"cell_angstrom": [[11.406, 0.0, 0.0], [0.0, 11.426, 0.0], [0.0, 0.0, 34.867]], "elements": ["Sr", "Sr", "Sr", "Sr", "Sr", "Sr", "Sr", "Sr", "O", "O", "O", "O", "O", "O", "O", "O", "O", "O", "O", "O", "O", "O", "O", "O", "Sn", "Sn", "Sn", "Sn", "Sn", "Sn", "Sn", "Sn", "O", "O", "O", "O", "O", "O", "O", "O", "Sr", "Sr", "Sr", "Sr", "Sr", "Sr", "Sr", "Sr", "O", "O", "O", "O", "O", "O", "O", "O", "O", "O", "O", "O", "O", "O", "O", "O", "Sn", "Sn", "Sn", "Sn", "Sn", "Sn", "Sn", "Sn", "O", "O", "O", "O", "O", "O", "O", "O", "Sr", "Sr", "Sr", "Sr", "Sr", "Sr", "Sr", "Sr", "O", "O", "O", "O", "O", "O", "O", "O", "O", "O", "O", "O", "O", "O", "O", "O", "Sn", "Sn", "Sn", "Sn", "Sn", "Sn", "Sn", "Sn", "O", "O", "O", "O", "O", "O", "O", "O", "Sr", "Sr", "Sr", "Sr", "Sr", "Sr", "Sr", "Sr", "O", "O", "O", "O", "O", "O", "O", "O", "O", "O", "O", "O", "O", "O", "O", "O", "Sn", "Sn", "Sn", "Sn", "Sn", "Sn", "Sn", "Sn", "O", "O", "O", "O", "O", "O", "O", "O", "Au", "Au", "Au", "Au", "Au", "Au", "Au", "Au", "Au", "Au", "Au", "Au", "Au", "Au", "Au", "Au", "Au", "Au", "Au", "Au", "Au", "Au", "Au", "Au", "Au", "Au", "Au", "Au", "Au", "Au", "Au", "Au", "Au", "Au", "Au", "Au", "Au", "Au", "Au", "Au", "Au", "Au", "Au", "Au", "Au", "Au", "Au", "Au", "Au", "Au", "Au", "Au", "Au", "Au", "Au", "Au", "Au", "Au", "Au", "Au", "Au", "Au", "Au", "Au", "Au", "Au", "Au", "Au"], "positions_angstrom": [[3.068, 11.213, 19.798], [3.026, 5.665, 19.787], [8.455, 11.21, 19.799], [8.525, 5.596, 19.78], [11.263, 8.319, 19.788], [11.167, 2.826, 19.792], [5.738, 8.357, 19.79], [5.792, 2.725, 19.794], [3.258, 8.615, 19.905], [3.258, 3.032, 19.993], [8.756, 8.593, 19.875], [8.679, 2.982, 19.878], [5.536, 5.785, 19.864], [5.552, 0.082, 19.901], [11.022, 5.755, 19.886], [10.962, 0.159, 19.992], [1.645, 6.921, 18.14], [1.682, 1.19, 18.243], [7.377, 6.892, 17.988], [7.394, 1.168, 18.028], [1.186, 9.782, 18.223], [1.182, 4.036, 18.148], [6.882, 9.749, 18.043], [6.857, 4.023, 17.977], [2.844, 8.576, 17.906], [2.831, 2.861, 17.926], [8.552, 8.565, 17.852], [8.534, 2.854, 17.847], [0.02, 11.44, 17.936], [0.003, 5.701, 17.884], [5.719, 11.43, 17.866], [5.709, 5.704, 17.839], [4.043, 10.246, 17.607], [4.012, 4.524, 17.63], [9.767, 10.242, 17.659], [9.753, 4.493, 17.583], [4.49, 7.355, 17.591], [4.502, 1.676, 17.683], [10.218, 7.371, 17.581], [10.238, 1.673, 17.656], [2.882, 5.892, 15.837], [2.882, 0.168, 15.832], [8.57, 5.876, 15.822], [8.58, 0.143, 15.839], [5.683, 8.729, 15.834], [5.675, 3.001, 15.831], [11.378, 8.747, 15.836], [11.375, 3.017, 15.834], [2.474, 8.519, 15.863], [2.484, 2.753, 15.868], [8.213, 8.536, 15.822], [8.209, 2.752, 15.817], [0.375, 11.364, 15.877], [0.38, 5.624, 15.849], [6.043, 11.38, 15.829], [6.039, 5.635, 15.811], [4.468, 7.342, 14.09], [4.468, 1.625, 14.085], [10.183, 7.339, 14.094], [10.186, 1.624, 14.087], [4.076, 10.197, 14.09], [4.066, 4.483, 14.09], [9.794, 10.197, 14.089], [9.784, 4.481, 14.086], [0.003, 0.005, 13.823], [-0.0, 5.714, 13.818], [5.699, 0.004, 13.805], [5.694, 5.713, 13.803], [2.851, 8.575, 13.819], [2.849, 2.858, 13.822], [8.562, 8.574, 13.804], [8.559, 2.854, 13.804], [1.228, 9.807, 13.54], [1.225, 4.088, 13.534], [6.935, 9.81, 13.529], [6.932, 4.092, 13.528], [1.622, 6.951, 13.536], [1.625, 1.233, 13.535], [7.323, 6.952, 13.533], [7.321, 1.237, 13.516], [2.82, 11.273, 11.784], [2.82, 5.56, 11.784], [8.524, 11.273, 11.784], [8.524, 5.56, 11.784], [0.031, 8.416, 11.784], [0.031, 2.703, 11.784], [5.734, 8.416, 11.784], [5.734, 2.703, 11.784], [3.236, 8.644, 11.784], [3.236, 2.931, 11.784], [8.939, 8.644, 11.784], [8.939, 2.931, 11.784], [5.319, 5.788, 11.784], [5.319, 0.074, 11.784], [11.022, 5.788, 11.784], [11.022, 0.074, 11.784], [1.616, 6.95, 10.038], [1.616, 1.237, 10.038], [7.319, 6.95, 10.038], [7.319, 1.237, 10.038], [1.234, 9.806, 10.038], [1.234, 4.093, 10.038], [6.938, 9.806, 10.038], [6.938, 4.093, 10.038], [2.856, 8.566, 9.778], [2.856, 2.852, 9.778], [8.559, 8.566, 9.778], [8.559, 2.852, 9.778], [11.401, 11.423, 9.778], [11.401, 5.71, 9.778], [5.698, 11.423, 9.778], [5.698, 5.71, 9.778], [4.09, 10.181, 9.465], [4.09, 4.468, 9.465], [9.793, 10.181, 9.465], [9.793, 4.468, 9.465], [4.463, 7.324, 9.466], [4.463, 1.611, 9.466], [10.166, 7.324, 9.466], [10.166, 1.611, 9.466], [2.893, 5.846, 7.699], [2.893, 0.133, 7.699], [8.596, 5.846, 7.699], [8.596, 0.133, 7.699], [5.661, 8.704, 7.7], [5.661, 2.99, 7.7], [11.364, 8.704, 7.7], [11.364, 2.99, 7.7], [2.49, 8.514, 7.757], [2.49, 2.801, 7.757], [8.194, 8.514, 7.757], [8.194, 2.801, 7.757], [0.36, 11.372, 7.757], [0.36, 5.659, 7.757], [6.064, 11.372, 7.757], [6.064, 5.659, 7.757], [4.404, 7.27, 5.961], [4.404, 1.556, 5.961], [10.107, 7.27, 5.961], [10.107, 1.556, 5.961], [4.151, 10.126, 5.962], [4.151, 4.413, 5.962], [9.854, 10.126, 5.962], [9.854, 4.413, 5.962], [0.051, 0.02, 5.772], [0.051, 5.733, 5.772], [5.754, 0.02, 5.772], [5.754, 5.733, 5.772], [2.801, 8.59, 5.772], [2.801, 2.876, 5.772], [8.504, 8.59, 5.772], [8.504, 2.876, 5.772], [1.2, 9.793, 5.502], [1.2, 4.08, 5.502], [6.904, 9.793, 5.502], [6.904, 4.08, 5.502], [1.652, 6.936, 5.5], [1.652, 1.223, 5.5], [7.355, 6.936, 5.5], [7.355, 1.223, 5.5], [12.502, 8.485, 22.882], [9.82, 7.666, 22.866], [7.125, 7.029, 22.863], [4.423, 6.405, 22.858], [13.129, 5.676, 22.871], [11.813, 11.067, 21.948], [9.218, 10.375, 22.914], [6.499, 9.733, 22.865], [3.785, 9.114, 22.759], [11.26, 13.696, 22.957], [8.479, 13.077, 22.816], [5.724, 12.396, 22.801], [14.338, 11.789, 22.949], [10.454, 4.963, 22.787], [7.737, 15.748, 22.869], [5.018, 15.115, 22.909], [13.789, 14.413, 22.035], [14.16, 7.393, 25.056], [11.48, 6.7, 25.068], [8.8, 6.011, 25.07], [6.095, 5.365, 25.097], [3.399, 4.687, 25.058], [13.477, 10.083, 25.066], [10.829, 9.404, 25.068], [8.134, 8.713, 25.1], [5.43, 8.07, 25.066], [12.815, 12.764, 25.11], [10.153, 12.066, 25.054], [7.454, 11.416, 25.06], [4.757, 10.753, 25.052], [12.163, 15.439, 25.04], [9.468, 14.754, 25.061], [6.765, 14.084, 25.062], [4.068, 13.443, 25.039], [12.484, 8.396, 27.316], [9.8, 7.724, 27.316], [7.116, 7.052, 27.316], [4.432, 6.38, 27.316], [13.155, 5.708, 27.316], [11.813, 11.085, 27.316], [9.129, 10.412, 27.316], [6.445, 9.74, 27.316], [3.762, 9.068, 27.316], [11.142, 13.773, 27.316], [8.458, 13.101, 27.316], [5.774, 12.429, 27.316], [14.497, 11.757, 27.316], [10.471, 5.035, 27.316], [7.787, 15.79, 27.316], [5.103, 15.118, 27.316], [13.826, 14.445, 27.316], [14.162, 7.388, 29.367], [11.478, 6.716, 29.367], [8.794, 6.044, 29.367], [6.11, 5.371, 29.367], [3.426, 4.699, 29.367], [13.49, 10.076, 29.367], [10.807, 9.404, 29.367], [8.123, 8.732, 29.367], [5.439, 8.06, 29.367], [12.82, 12.765, 29.367], [10.136, 12.093, 29.367], [7.452, 11.421, 29.367], [4.768, 10.749, 29.367], [12.149, 15.454, 29.367], [9.465, 14.781, 29.367], [6.781, 14.109, 29.367], [4.097, 13.437, 29.367]]}, "structure_relaxed_by_DFT": {"cell_angstrom": [[11.406, 0.0, 0.0], [0.0, 11.426, 0.0], [0.0, 0.0, 34.867]], "elements": ["Sr", "Sr", "Sr", "Sr", "Sr", "Sr", "Sr", "Sr", "O", "O", "O", "O", "O", "O", "O", "O", "O", "O", "O", "O", "O", "O", "O", "O", "Sn", "Sn", "Sn", "Sn", "Sn", "Sn", "Sn", "Sn", "O", "O", "O", "O", "O", "O", "O", "O", "Sr", "Sr", "Sr", "Sr", "Sr", "Sr", "Sr", "Sr", "O", "O", "O", "O", "O", "O", "O", "O", "O", "O", "O", "O", "O", "O", "O", "O", "Sn", "Sn", "Sn", "Sn", "Sn", "Sn", "Sn", "Sn", "O", "O", "O", "O", "O", "O", "O", "O", "Sr", "Sr", "Sr", "Sr", "Sr", "Sr", "Sr", "Sr", "O", "O", "O", "O", "O", "O", "O", "O", "O", "O", "O", "O", "O", "O", "O", "O", "Sn", "Sn", "Sn", "Sn", "Sn", "Sn", "Sn", "Sn", "O", "O", "O", "O", "O", "O", "O", "O", "Sr", "Sr", "Sr", "Sr", "Sr", "Sr", "Sr", "Sr", "O", "O", "O", "O", "O", "O", "O", "O", "O", "O", "O", "O", "O", "O", "O", "O", "Sn", "Sn", "Sn", "Sn", "Sn", "Sn", "Sn", "Sn", "O", "O", "O", "O", "O", "O", "O", "O", "Au", "Au", "Au", "Au", "Au", "Au", "Au", "Au", "Au", "Au", "Au", "Au", "Au", "Au", "Au", "Au", "Au", "Au", "Au", "Au", "Au", "Au", "Au", "Au", "Au", "Au", "Au", "Au", "Au", "Au", "Au", "Au", "Au", "Au", "Au", "Au", "Au", "Au", "Au", "Au", "Au", "Au", "Au", "Au", "Au", "Au", "Au", "Au", "Au", "Au", "Au", "Au", "Au", "Au", "Au", "Au", "Au", "Au", "Au", "Au", "Au", "Au", "Au", "Au", "Au", "Au", "Au", "Au"], "positions_angstrom": [[3.068, 11.224, 19.768], [3.018, 5.639, 19.753], [8.454, 11.206, 19.779], [8.521, 5.593, 19.765], [11.276, 8.324, 19.766], [11.172, 2.833, 19.761], [5.754, 8.342, 19.779], [5.8, 2.724, 19.774], [3.281, 8.634, 19.903], [3.269, 3.037, 19.957], [8.776, 8.579, 19.858], [8.677, 2.972, 19.862], [5.518, 5.786, 19.847], [5.558, 0.106, 19.892], [11.01, 5.741, 19.875], [10.959, 0.153, 19.957], [1.635, 6.932, 18.145], [1.679, 1.192, 18.223], [7.369, 6.893, 17.986], [7.398, 1.163, 18.007], [1.199, 9.786, 18.212], [1.195, 4.043, 18.134], [6.889, 9.749, 18.046], [6.863, 4.026, 17.969], [2.851, 8.576, 17.9], [2.836, 2.856, 17.906], [8.557, 8.559, 17.842], [8.536, 2.849, 17.834], [0.02, 11.437, 17.92], [0.002, 5.698, 17.873], [5.724, 11.428, 17.855], [5.707, 5.701, 17.828], [4.054, 10.238, 17.596], [4.019, 4.514, 17.602], [9.774, 10.231, 17.638], [9.762, 4.483, 17.572], [4.479, 7.346, 17.576], [4.5, 1.667, 17.66], [10.215, 7.359, 17.561], [10.238, 1.667, 17.633], [2.882, 5.887, 15.82], [2.884, 0.155, 15.819], [8.569, 5.865, 15.81], [8.58, 0.138, 15.823], [5.686, 8.722, 15.822], [5.676, 3.0, 15.816], [11.381, 8.74, 15.823], [11.38, 3.012, 15.818], [2.48, 8.524, 15.856], [2.488, 2.751, 15.856], [8.213, 8.534, 15.814], [8.209, 2.759, 15.806], [0.374, 11.362, 15.867], [0.381, 5.625, 15.841], [6.043, 11.369, 15.82], [6.04, 5.638, 15.802], [4.464, 7.336, 14.084], [4.465, 1.619, 14.078], [10.179, 7.333, 14.088], [10.181, 1.618, 14.082], [4.083, 10.191, 14.083], [4.073, 4.477, 14.084], [9.802, 10.189, 14.083], [9.791, 4.476, 14.08], [0.003, 0.004, 13.818], [-0.0, 5.713, 13.814], [5.7, 0.002, 13.801], [5.695, 5.712, 13.798], [2.852, 8.575, 13.816], [2.85, 2.857, 13.817], [8.562, 8.572, 13.801], [8.559, 2.854, 13.799], [1.234, 9.81, 13.535], [1.232, 4.091, 13.531], [6.942, 9.813, 13.523], [6.939, 4.097, 13.521], [1.619, 6.953, 13.538], [1.62, 1.236, 13.532], [7.318, 6.956, 13.527], [7.318, 1.239, 13.515], [2.82, 11.273, 11.784], [2.82, 5.56, 11.784], [8.524, 11.273, 11.784], [8.524, 5.56, 11.784], [0.031, 8.416, 11.784], [0.031, 2.703, 11.784], [5.734, 8.416, 11.784], [5.734, 2.703, 11.784], [3.236, 8.644, 11.784], [3.236, 2.931, 11.784], [8.939, 8.644, 11.784], [8.939, 2.931, 11.784], [5.319, 5.788, 11.784], [5.319, 0.074, 11.784], [11.022, 5.788, 11.784], [11.022, 0.074, 11.784], [1.616, 6.95, 10.038], [1.616, 1.237, 10.038], [7.319, 6.95, 10.038], [7.319, 1.237, 10.038], [1.234, 9.806, 10.038], [1.234, 4.093, 10.038], [6.938, 9.806, 10.038], [6.938, 4.093, 10.038], [2.856, 8.566, 9.778], [2.856, 2.852, 9.778], [8.559, 8.566, 9.778], [8.559, 2.852, 9.778], [11.401, 11.423, 9.778], [11.401, 5.71, 9.778], [5.698, 11.423, 9.778], [5.698, 5.71, 9.778], [4.09, 10.181, 9.465], [4.09, 4.468, 9.465], [9.793, 10.181, 9.465], [9.793, 4.468, 9.465], [4.463, 7.324, 9.466], [4.463, 1.611, 9.466], [10.166, 7.324, 9.466], [10.166, 1.611, 9.466], [2.893, 5.846, 7.699], [2.893, 0.133, 7.699], [8.596, 5.846, 7.699], [8.596, 0.133, 7.699], [5.661, 8.704, 7.7], [5.661, 2.99, 7.7], [11.364, 8.704, 7.7], [11.364, 2.99, 7.7], [2.49, 8.514, 7.757], [2.49, 2.801, 7.757], [8.194, 8.514, 7.757], [8.194, 2.801, 7.757], [0.36, 11.372, 7.757], [0.36, 5.659, 7.757], [6.064, 11.372, 7.757], [6.064, 5.659, 7.757], [4.404, 7.27, 5.961], [4.404, 1.556, 5.961], [10.107, 7.27, 5.961], [10.107, 1.556, 5.961], [4.151, 10.126, 5.962], [4.151, 4.413, 5.962], [9.854, 10.126, 5.962], [9.854, 4.413, 5.962], [0.051, 0.02, 5.772], [0.051, 5.733, 5.772], [5.754, 0.02, 5.772], [5.754, 5.733, 5.772], [2.801, 8.59, 5.772], [2.801, 2.876, 5.772], [8.504, 8.59, 5.772], [8.504, 2.876, 5.772], [1.2, 9.793, 5.502], [1.2, 4.08, 5.502], [6.904, 9.793, 5.502], [6.904, 4.08, 5.502], [1.652, 6.936, 5.5], [1.652, 1.223, 5.5], [7.355, 6.936, 5.5], [7.355, 1.223, 5.5], [12.45, 8.489, 22.768], [9.783, 7.711, 22.717], [7.119, 7.022, 22.718], [4.447, 6.36, 22.71], [13.168, 5.66, 22.752], [11.805, 11.102, 21.931], [9.179, 10.4, 22.798], [6.453, 9.708, 22.735], [3.733, 9.059, 22.575], [11.247, 13.729, 22.841], [8.478, 13.091, 22.678], [5.731, 12.377, 22.649], [14.352, 11.765, 22.832], [10.492, 5.018, 22.626], [7.783, 15.763, 22.739], [5.065, 15.088, 22.786], [13.808, 14.39, 22.011], [14.159, 7.382, 24.868], [11.476, 6.71, 24.88], [8.808, 6.017, 24.871], [6.11, 5.363, 24.926], [3.416, 4.676, 24.881], [13.466, 10.073, 24.89], [10.808, 9.41, 24.897], [8.112, 8.708, 24.928], [5.414, 8.06, 24.864], [12.815, 12.762, 24.932], [10.142, 12.075, 24.888], [7.442, 11.412, 24.874], [4.743, 10.733, 24.86], [12.171, 15.447, 24.871], [9.477, 14.766, 24.881], [6.772, 14.08, 24.877], [4.077, 13.427, 24.868], [12.479, 8.385, 27.084], [9.795, 7.713, 27.084], [7.111, 7.041, 27.084], [4.427, 6.369, 27.084], [13.15, 5.696, 27.084], [11.808, 11.074, 27.084], [9.124, 10.402, 27.084], [6.44, 9.729, 27.084], [3.756, 9.057, 27.084], [11.137, 13.762, 27.084], [8.453, 13.09, 27.084], [5.769, 12.418, 27.084], [14.492, 11.746, 27.084], [10.466, 5.024, 27.084], [7.782, 15.779, 27.084], [5.098, 15.106, 27.084], [13.821, 14.434, 27.084], [14.156, 7.377, 29.134], [11.472, 6.705, 29.134], [8.789, 6.033, 29.134], [6.105, 5.36, 29.134], [3.421, 4.688, 29.134], [13.485, 10.065, 29.134], [10.802, 9.393, 29.134], [8.118, 8.721, 29.134], [5.434, 8.049, 29.134], [12.814, 12.754, 29.134], [10.13, 12.082, 29.134], [7.447, 11.41, 29.134], [4.763, 10.738, 29.134], [12.143, 15.442, 29.134], [9.46, 14.77, 29.134], [6.776, 14.098, 29.134], [4.092, 13.426, 29.134]]}, "run_times": ["search of a film's placings with PET-MAD (228 atoms): 184 s on 16 vCPUs (AMD EPYC).", "r²SCAN+rVV10 relaxation of a slab, 5 runs (68 to 228 atoms): 61 to 992 s each on 16 vCPUs (AMD EPYC, Intel Xeon).", "r²SCAN+rVV10 levels of a slab (228 atoms): 264 s on 16 vCPUs (Intel Xeon)."]}